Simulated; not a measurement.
{"formula": "Ca5Ni3", "space_group": "I4/mcm", "property": "relaxed structure and formation energy", "method": {"name": "r²SCAN", "program": "dft", "known_error": "On alloys and other crystals with few anions or none in our tests, it missed measured formation enthalpies by 0.05 eV per atom and volumes by 1.5% on average. Its competing phases and elements may have used any of our builds. Put on one zero, their energies agreed within 0.13 meV per atom in nine of ten, but about one magnetic run in fifty ended in another state."}, "notes": ["A learned potential took the relaxation's first steps, and DFT finished it. No distortion of lower symmetry was looked for, except any that an order of spins or orbitals brings, so the crystal may be unstable against one.", "The hull is built from a list of measured and predicted phases of these elements, in the same method. Most of those were relaxed by a learned potential and then loosely by DFT, which in a few left the potential's cell as it was.", "In our tests the cohesive energies of 22 transition metals missed by 0.4 eV per atom on average, and a compound carries its elements' errors in proportion.", "The states at the Fermi level are averaged over about 0.1 eV.", "A label such as Ca1 counts that element's sites, in the structure's order.", "The formation energy is relative to fcc Ca and ferromagnetic fcc Ni."], "structure": {"cell": {"a": 7.405, "c": 14.381}, "sites": [["Ca", "4c", 0, 0, 0], ["Ca", "16l", 0.1749, 0.6749, 0.1418], ["Ni", "4a", 0, 0, 0.25], ["Ni", "8h", 0.3916, 0.8916, 0]], "relaxed_in": "r²SCAN", "before_relaxation": {"source": "a calculated one, made by putting other elements into a structure from the Materials Project or the Crystallography Open Database and relaxing it with the learned potential PET-OMat", "space_group": "I4/mcm", "cell": {"a": 7.405, "c": 14.406}, "sites": [["Ca", "4c", 0, 0, 0], ["Ca", "16l", 0.1744, 0.6744, 0.1424], ["Ni", "4a", 0, 0, 0.25], ["Ni", "8h", 0.389, 0.889, 0]]}}, "values": {"formation_energy_eV_per_atom": -0.002, "energy_above_hull_meV_per_atom": 93, "cohesive_energy_eV_per_atom": 3.05, "band_gap_eV": 0.0, "states_at_fermi_level_per_eV_per_atom": 0.61, "unenhanced_sommerfeld_coefficient_mJ_per_K2_per_mol_of_atoms": 1.43, "density_g_per_cm3": 3.17, "volume_Å3_per_atom": 24.64, "magnetic_order": "none", "dimensions_of_bonding": 3, "is_polar": false, "nearest_neighbours_Å": {"Ni–Ni": 2.27, "Ca–Ni": 2.97}, "neighbours": {"Ca1": "6 Ni (4 at 3.01 and 2 at 3.60 Å) and 8 Ca at 3.41 Å", "Ca2": "5 Ni (2 at 2.97, 1 at 3.05 and 2 at 3.15 Å) and 4 Ca (2 at 3.41, 1 at 3.49 and 1 at 3.66 Å)", "Ni1": "10 Ca (8 at 3.15 and 2 at 3.60 Å)", "Ni2": "1 Ni at 2.27 Å and 8 Ca (4 at 2.97, 2 at 3.01 and 2 at 3.05 Å)"}, "lowest_mixture_of_other_formulas": [{"formula": "Ca3Ni2", "space_group": "C2/m", "share_of_atoms": 0.938, "formation_energy_eV_per_atom": -0.102, "structure_is_from": "our own calculations"}, {"formula": "Ca", "share_of_atoms": 0.062}], "energy_above_that_mixture_meV_per_atom": 93}, "notes_on_the_results": {"notes": ["Another structure of this formula, one built by analogy with a form of Ca₅Pt₃, in space group I4/mcm too but with its atoms arranged differently, lies 80 meV per atom above the crystal.", "No lower state came from starting with parallel or opposed spins."]}, "run_times": {"relaxation_and_ground_state": ["The learned potential PET-OMat, first guess at the structure, which DFT may not use (16 atoms): 8 s on 4 vCPUs (Intel Xeon).", "r²SCAN single point, 10 runs: from 13 s (16 atoms, 5×5×5 k-mesh, light settings) to 1.8 min (32 atoms, 64 k-points, spin-polarised, light settings) on 4 vCPUs, summing to 7.9 min.", "r²SCAN single point, 2 runs (32 atoms, 64 k-points, spin-polarised, light settings): 35 to 48 s each on 16 vCPUs (AMD EPYC).", "r²SCAN relaxation (16 atoms, 5×5×5 k-mesh, 5 steps): 33 s on 4 vCPUs (Intel Xeon 6975P-C).", "r²SCAN single point with band energies (16 atoms, 147 k-points, bands at 70 k-points): 41 s on 4 vCPUs (AMD EPYC 9R45).", "Together these used 59 vCPU-minutes."]}}